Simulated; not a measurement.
{"formula": "CsK3Cd2Sn2", "space_group": "Pm", "property": "Bader charges", "method": {"name": "r²SCAN, with Bader's analysis of the density", "program": "our DFT code", "known_error": "In our tests on over 100 crystals, our DFT code's and VASP's mean charges of an element differed by 0.01 e in the median, and by about 0.3 e at most, in perchlorates, where our DFT code's match a calculation with all the electrons."}, "notes": ["A Bader charge is not an oxidation state: in a salt it's usually smaller, and in an alloy it also counts how the atoms share the space.", "Our own script averages the atoms' charges, and gives any maximum of the density on a bond between two like atoms of a non-metal or metalloid to those atoms.", "The values leave out spin–orbit coupling."], "caution": "The crystal's structure or ground state is in some doubt; see the notes after the results.", "values": {"mean_charges_e": {"Cs": 0.64, "K": 0.74, "Cd": -0.3, "Sn": -1.13}, "mean_basin_volumes_Å3": {"Cs": 43.2, "K": 27.2, "Cd": 40.2, "Sn": 58.5}}, "structure": {"cell": {"a": 6.906, "b": 6.578, "c": 7.342, "beta": 104.96}, "sites": [["Cs", "1a", 0, 0, 0], ["K", "1a", 0.347, 0, 0.6666], ["K", "1b", 0.0801, 0.5, 0.3652], ["K", "1b", 0.7288, 0.5, 0.6954], ["Cd", "2c", 0.5458, 0.2509, 0.1824], ["Sn", "1a", 0.7816, 0, 0.4554], ["Sn", "1b", 0.2961, 0.5, 0.9179]], "relaxed_in": "r²SCAN", "starting_structure": "a calculated one from the Open Quantum Materials Database"}, "ground_state": {"method": "r²SCAN", "program": "our DFT code", "energy_above_hull_meV_per_atom": 12, "magnetic_order": "none"}, "notes_on_the_results": {"notes": ["The remaining notes are on the crystal's structure and ground state.", "In r²SCAN, a gap as narrow as this crystal's is often half the real one, or less."]}, "run_times": {"this_property": ["Our DFT code, r²SCAN single point with Bader charges (8 atoms, 120 k-points): 47 s on 4 vCPUs (Intel Xeon)."]}}